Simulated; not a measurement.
{"formula": "Pb2ZnF6", "space_group": "P4_2/ncm", "property": "band gap", "method": {"name": "HSE06, without phonons or spin–orbit coupling, but for the values that name the coupling", "program": "dft", "known_error": "In our tests on ten halides of Tl or Pb, HSE06 without spin–orbit coupling missed the measured gap by 0.3 eV on average, either way."}, "notes": ["The change that spin–orbit coupling makes to the gap is from HSE06 made self-consistent with it.", "HSE06's band edges weren't searched for again with the coupling, so its gap with that may really be narrower.", "In our tests on five halides of Tl or Pb, HSE06's gap with the coupling was 0.4 to 1.0 eV narrower than the measured one."], "caution": "The crystal's structure or ground state is in some doubt; see the notes after the results.", "values": {"band_gap_eV": 5.88, "gap_type": "indirect", "valence_top_at": "A", "conduction_bottom_at": "Γ", "least_direct_gap_eV": 5.99, "least_direct_gap_at": "Γ", "band_gap_with_spin_orbit_eV": 5.55, "least_direct_gap_with_spin_orbit_eV": 5.64}, "structure": {"origin_choice": 2, "cell": {"a": 5.645, "c": 15.942}, "sites": [["Pb", "8i", 0.0101, 0.0101, 0.1556], ["Zn", "4c", 0, 0, 0.5], ["F", "4a", 0.75, 0.25, 0], ["F", "4b", 0.75, 0.25, 0.75], ["F", "4e", 0.25, 0.25, 0.2579], ["F", "4e", 0.25, 0.25, 0.4662], ["F", "8i", 0.0542, 0.0542, 0.6219]], "relaxed_in": "r²SCAN", "starting_structure": "a calculated one from the Materials Project"}, "ground_state": {"method": "r²SCAN", "program": "dft", "energy_above_hull_meV_per_atom": 0, "band_gap_eV": 4.41, "band_gap_with_spin_orbit_eV": 4.06, "magnetic_order": "none"}, "notes_on_the_results": {"notes": ["The remaining notes are on the crystal's structure and ground state.", "The ground state's band edges weren't searched for again with spin–orbit coupling, so its gap with that may be too wide."]}, "run_times": {"this_property": ["HSE06 single point with band energies, 2 runs (36 atoms): 35 s (16 k-points, bands at 2 k-points) and 35 s (18 k-points, bands at 1 k-point) on 16 vCPUs (AMD EPYC).", "HSE06+SOC single point with band energies (36 atoms, 18 k-points, bands at 1 k-point): 2.2 min on 32 vCPUs (AMD EPYC).", "Together these used 89 vCPU-minutes."]}}